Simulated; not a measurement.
{"title": "the first reaction of H₂O₂ near the Si–Si back bond of (*Si)₃Si(OH), on Si(111), with one H on each top Si atom", "sort": "an etchant's first reaction at a bond", "process": "chemical etching, by neutral molecules or atoms in a vacuum, with no ions, light or solvent", "equation": "the surface + H₂O₂(g) → H₂O (near the surface, with no covalent bond to it) + O (on a further Si54), with the surface's Si41–Si54 parted, and Si41–H71 formed", "notation": "A star marks an atom that is bound to the rest of the solid, a dot a dangling bond, and (g) one molecule or atom in the gas.", "surface": "Si(111), with one H on each top Si atom. On the reacting Si atom, OH took the place of H.", "molecules": ["H₂O₂, hydrogen peroxide"], "method": {"slab": "The slab was cut from the bulk crystal, with 3 bilayers and an H-capped back. The lowest bilayer and its H are held. For this record DFT relaxed all but the 27 held atoms of the slab's 73 (Si₅₄H₁₈O), in a periodic cell of 11.53 by 11.53 Å at 120° (1.15 nm²) that is 27.5 Å high. The cell's sides and the held atoms' places were set beforehand, with our DFT code, another plane-wave PAW code.", "dft": "Plane-wave PAW DFT in VASP 6.6.1, with a cutoff of 500 eV, a 2×2 mesh of k-points shifted from Γ by 0.5 and 0.5 of a step, Gaussian smearing of 0.01 eV and a dipole correction. Each gas is one molecule in a box, at the same cutoff. The PAW datasets are VASP's H_GW, O_GW_new and Si, whose projectors are applied in real space on slabs. Structures were converged on r²SCAN+rVV10's own forces, to 0.03 eV/Å unless a doubt says otherwise, by our optimiser, in which a learned potential only chooses the next point. Each energy is then a single point from a fresh start, with its total moment held at a whole number. Where a closed shell on a slab had orbitals that polarise easily, or a narrow gap, a start with opposed moments was tried too, and a triplet if that won, if the gap was narrow or, in r²SCAN+rVV10, if one atom had filled and empty levels close together. A molecule with a small gap was tried at other total moments. Other methods began from r²SCAN+rVV10's moments, and on a slab kept an open shell's total. The lowest state is given, and that search can miss a lower one. The values in HSE06-D3(BJ), rev-vdW-DF2 and RPBE are such single points on r²SCAN+rVV10's structures, and not those methods' own minima or saddles. RPBE has no dispersion term, so can put a state that dispersion binds, as it does a large adsorbed molecule, far too high. Short launches in RPBE start each run, seed its spins, and print the charges of r²SCAN+rVV10's orbitals, which they then hold still. Their energies and forces, of which VASP can warn, aren't used. HSE06's exact exchange is on VASP's coarser grid (PRECFOCK = Fast), which by an estimate puts about 1% of such cases off by 0.02 to 0.05 eV, or over 10% of a small value.", "search": "Paths were searched with the potential PET-MAD (PET-MAD-S 1.6, learned from r²SCAN without spin), with D3(BJ) added. From 7 choices of reacting atoms it relaxed 112 poses with the bonds half made, tried to climb from 18 of them to saddles, and drove the bonds from 10 other starts, and found 16 paths, repeats included. The choices were of these sorts: end on; side on. 6 of the lowest paths were then tried in DFT. The record gives one that runs downhill from the gas if there is one, and otherwise the lowest, preferring those without side reactions. Each saddle has a negative curvature in DFT, and was followed down on both sides. A lower path, or another reaction altogether, may exist. Any barrier between the gas and the path's start wasn't searched for in DFT. Beside those counts, a second search from 40 new starts, with another learned potential, offered DFT no further path. Paths that begin after some other reaction were refused.", "zero_point_terms": "They are harmonic, from the vibrations of 15 atoms at and around the reacting bonds, with all the others held. DFT's are from central differences of 0.03 Å, which soften the turning of an X–H, so that a free H₂'s or HF's reads up to about 200i cm⁻¹. "}, "known_errors": ["Where 17 saddles from the same search were set against experiments, mostly for small molecules on silicon and metals, r²SCAN+rVV10's energy from the gas was off by 0.38 eV on average (70% of their mean size), and too low in 16. Against seven measured activation energies of eliminations from silanes, halodisilanes and germanes in the gas, r²SCAN+rVV10 with zero-point terms was off by 0.18 eV on average (8%), and missed our mark on the changes between like reactions (0.28 eV off, or about 100% of their mean size). On those molecules ωB97M-V (7%) and CCSD(T) (5%) met our marks. The highest step of one atom's removal didn't predict the measured activation energies of eight whole etches of Si and SiO₂, and missed our mark. Three of those, all by halogens or their atoms, had a stage for which no path to a stable product was found, and the other five were off by 0.8 eV on average (about 80%). These checks, and any counts of repeated searches, are from calculations in our DFT code, another code. The quickest 26 of 28 steps that were searched afresh in both codes had the same sort of outcome, though in one a search found only a part of the path. Their r²SCAN+rVV10 barriers and other energies differed by a mean 0.018 eV (under 2%), and by at most 0.05 eV but for two reaction energies (0.13 and 0.28 eV), whose searches probably found different products. The other 2 weren't compared.", "In a random 44 steps with a whole barrier, a harder search from another seed moved that by a mean 0.04 eV (3%), and lowered no highest saddle by over 0.05 eV, but in two it found only a barrier 0.3 or 0.5 eV (5 or 48%) higher. Of eight with a partial or stray path, it lowered one by 1.05 eV (75% of those barriers' mean). Of 11 with no barrier, it gave a saddle in one. ", "Energies are electronic ones, extrapolated to no smearing, with no zero-point, thermal or entropy terms and no spin–orbit coupling. They hold for this slab and coverage, and the slab's size wasn't varied for this case.", "Only this bond was searched, so the etchant may react more easily at another. "], "doubts": ["Some of these results are doubtful; see the notes after them."], "reacting_bonds": {"mechanism_searched": "A search for the cleavage of just this bond found no path from the whole etchant and surface. So this one asked only for one O–O bond's parting beside it, and the equation tells what followed.", "how_the_search_began": "side on", "bonds_to_break": ["O74–O75"], "pairs_that_the_search_drew_together": ["Si46–O74", "Si43–O75"], "bonds_free_to_break_or_stay": ["Si46–Si43"]}, "outcome": "One saddle was found on the path.", "values": [{"quantity": "barrier", "definition": "The energy of the saddle less that of the adsorbed complex. The path itself starts 0.07 eV above the latter, and no barrier between those two was calculated.", "eV": {"r²SCAN+rVV10": 0.79, "HSE06-D3(BJ)": 1.26, "rev-vdW-DF2": 0.57, "RPBE": 0.76}}, {"quantity": "saddle's energy from the gas", "definition": "The energy of the saddle less that of the reactants apart. It's negative where the saddle lies below the gas's level.", "eV": {"r²SCAN+rVV10": 0.33, "HSE06-D3(BJ)": 0.85, "rev-vdW-DF2": 0.15, "RPBE": 0.71}}, {"quantity": "reverse barrier", "definition": "The energy of the saddle less that of the path's end.", "eV": {"r²SCAN+rVV10": 3.62, "HSE06-D3(BJ)": 3.92, "rev-vdW-DF2": 3.3, "RPBE": 3.37}}, {"quantity": "adsorption energy", "definition": "The energy of the adsorbed complex less that of the reactants apart. It's negative where the gas binds, before it reacts. Only places near the reacting sites were searched.", "eV": {"r²SCAN+rVV10": -0.46, "HSE06-D3(BJ)": -0.41, "rev-vdW-DF2": -0.42, "RPBE": -0.05}}, {"quantity": "reaction energy", "definition": "The energy of the path's end less that of the reactants apart. It's negative where the step releases energy. The product is the minimum in which this path ends, and may not be the lowest.", "eV": {"r²SCAN+rVV10": -3.29, "HSE06-D3(BJ)": -3.06, "rev-vdW-DF2": -3.15, "RPBE": -2.66}}], "states": {"about": "All of these are r²SCAN+rVV10's, unless a key names another method. An atom's number is its place in the cell, and a bonded neighbour is any atom within about 1.3 times the sum of the covalent radii, which at a saddle can be a mere contact. Energies count from the surface before the step, with any arriving gas far away. An imaginary wavenumber is from DFT's curvature along a direction that the optimiser's model gave, so its size is roughly a lower limit. Stiff vibrations are the harmonic ones above 1300 cm⁻¹, of the atoms around the reacting bonds alone. An atom's moment is that within its Voronoi cell. A slab's gap and edges are those of the whole thin slab at its k-points, surface states and underside included, so they aren't the material's own. Those points omit Γ, so they can overstate even the slab's gap, and serve only to compare states. Where a molecule has no bound empty level, its LUMO is a state of its box. The dipole is the whole cell's, and is positive where its positive end is on top. Bader's charges are left out where their basins were doubtful, and on a slab with covalent bonds between like atoms, where their signs can mislead. Hirshfeld's are on another scale, and are usually several times smaller. ", "in_order": [{"state": "the surface before the step", "is": "a minimum", "lengths_Å": {"Si46–Si43": 2.35}, "stiff_vibrations_per_cm": [2129, 2145, 3812], "bonded_neighbours_Å": {"Si43": "Si52 2.35, Si47 2.35, Si28 2.35, Si46 2.35", "Si46": "O72 1.66, Si45 2.34, Si37 2.35, Si43 2.35"}, "hirshfeld_charges_e": {"Si43": -0.01, "Si46": 0.16}, "gap_eV": {"r²SCAN+rVV10": 1.42, "HSE06-D3(BJ)": 1.84}, "band_edges_from_the_vacuum_eV": {"r²SCAN+rVV10": {"highest_filled": -4.98, "lowest_empty": -3.56}, "HSE06-D3(BJ)": {"highest_filled": -5.22, "lowest_empty": -3.37}}, "dipole_e_Å": 0.04}, {"state": "the arriving gas", "is": "a molecule of H₂O₂", "lengths_Å": {"O74–O75": 1.45}, "stiff_vibrations_per_cm": [1326, 1430, 3721, 3733], "bonded_neighbours_Å": {"O74": "H76 0.97, O75 1.45", "O75": "H77 0.97, O74 1.45"}, "hirshfeld_charges_e": {"O74": -0.16, "O75": -0.16}, "homo_lumo_gap_eV": {"r²SCAN+rVV10": 5.91, "HSE06-D3(BJ)": 7.35}}, {"state": "the adsorbed complex", "is": "a minimum off the path, the lowest that was found with the gas whole, which may lie at another site", "energy_eV": -0.46, "lengths_Å": {"O74–O75": 1.45, "O75–H73": 1.83, "H76–O72": 2.06}, "stiff_vibrations_per_cm": [1341, 1488, 2116, 2143, 3461, 3575, 3603], "bonded_neighbours_Å": {"O72": "H73 0.98, Si46 1.66", "H73": "O72 0.98", "O74": "H76 0.98, O75 1.45", "O75": "H77 0.97, O74 1.45", "H76": "O74 0.98"}, "hirshfeld_charges_e": {"O72": -0.29, "H73": 0.12, "O74": -0.14, "O75": -0.11, "H76": 0.13}, "gap_eV": {"r²SCAN+rVV10": 1.42, "HSE06-D3(BJ)": 1.84}, "dipole_e_Å": -0.27}, {"state": "the path's start", "is": "a minimum", "energy_eV": -0.39, "lengths_Å": {"O74–O75": 1.46, "Si46–O74": 3.65, "Si43–O75": 4.13, "Si46–Si43": 2.36}}, {"state": "the saddle", "is": "a saddle", "energy_eV": 0.33, "lengths_Å": {"O74–O75": 1.79, "Si46–O74": 3.36, "Si43–O75": 4.15, "Si46–Si43": 2.36}, "imaginary_wavenumber_per_cm": 619, "stiff_vibrations_per_cm": [2123, 2146, 3005, 3670, 3774], "bonded_neighbours_Å": {"Si43": "Si47 2.35, Si52 2.35, Si28 2.36, Si46 2.36", "Si46": "O72 1.63, Si37 2.35, Si43 2.36, Si45 2.38", "O74": "H76 0.97, Si54 2.17", "O75": "H77 0.97"}, "hirshfeld_charges_e": {"Si43": -0.01, "Si46": 0.17, "O74": -0.14, "O75": -0.17}, "moments_muB": {"cell": 0.0, "O75": 0.2}, "gap_eV": {"r²SCAN+rVV10": 0.31, "HSE06-D3(BJ)": 0.66}, "dipole_e_Å": -0.14, "other_bonds_since_the_reactants": "Si54–O74 formed"}, {"state": "the path's end", "is": "a minimum", "energy_eV": -3.29, "lengths_Å": {"O74–O75": 2.59, "Si46–O74": 4.12, "Si43–O75": 5.31, "Si46–Si43": 2.36}, "stiff_vibrations_per_cm": [1657, 2158, 2162, 2773, 3010, 3832], "bonded_neighbours_Å": {"Si43": "Si47 2.35, Si52 2.35, Si28 2.35, Si46 2.36", "Si46": "O72 1.62, Si37 2.33, Si45 2.35, Si43 2.36", "O74": "Si54 1.55", "O75": "H77 0.96, H76 1.01"}, "hirshfeld_charges_e": {"Si43": 0.0, "Si46": 0.16, "O74": -0.39, "O75": -0.25}, "gap_eV": {"r²SCAN+rVV10": 1.4, "HSE06-D3(BJ)": 1.83}, "dipole_e_Å": -0.25, "other_bonds_since_the_reactants": "Si41–H71, Si54–O74 and O75–H76 formed, and Si41–Si54 and O74–H76 parted"}]}, "structures": {"about": "Positions in Å of the reacting groups and the atoms that hold them, with the vacuum along +z. The minima and saddles are r²SCAN+rVV10's. The slab is periodic in its plane, so two bonded atoms may be printed a cell apart.", "the path's start": "Si28 1.93 5.54 11.43; Si37 5.78 5.55 13.72; Si43 1.94 5.54 13.79; Si45 3.84 2.24 13.81; Si46 3.89 4.47 14.58; Si47 1.92 7.77 14.53; Si52 -0.02 4.45 14.49; Si54 1.93 1.08 14.52; O72 4.11 4.63 16.20; O74 1.75 3.03 17.16; O75 1.79 4.37 17.74; H76 1.40 2.52 17.91; H77 1.06 4.79 17.24", "the saddle": "Si28 1.93 5.54 11.43; Si37 5.78 5.57 13.73; Si43 1.94 5.53 13.79; Si45 3.87 2.23 13.81; Si46 3.90 4.47 14.60; Si47 1.92 7.75 14.53; Si52 -0.02 4.45 14.50; Si54 1.92 1.20 14.65; O72 4.08 4.61 16.21; O74 1.91 2.46 16.41; O75 2.01 3.83 17.56; H76 1.98 1.84 17.14; H77 1.20 4.24 17.23", "the path's end": "Si28 1.93 5.56 11.42; Si37 5.77 5.57 13.75; Si43 1.94 5.56 13.77; Si45 3.89 2.31 13.80; Si46 3.88 4.51 14.61; Si47 1.92 7.78 14.54; Si52 0.00 4.48 14.53; Si54 1.92 1.58 14.83; O72 3.92 4.62 16.23; O74 1.90 1.35 16.36; O75 3.77 2.51 17.72; H76 3.03 1.99 17.28; H77 3.45 2.71 18.61"}, "notes_on_the_results": {"doubts": ["By the path's end, Si41–Si54 and O74–H76 parted too. The search didn't ask for that, and the energies include it."]}, "run_times": ["relaxations with the learned potential PET-MAD and D3(BJ) (73 atoms): 47 s on 8 vCPUs (AMD EPYC).", "r²SCAN+rVV10 relaxation in VASP, with the learned potential PET-MAD choosing the steps, 3 runs (73 atoms): 431 to 579 s each on 16 vCPUs (AMD EPYC, Intel Xeon).", "r²SCAN+rVV10 single point in VASP, after a rough start in RPBE, 17 runs (73 to 77 atoms): 219 to 2,923 s each on 32 vCPUs (AMD EPYC, Intel Xeon).", "search for the step's paths with the learned potential PET-MAD and D3(BJ), 2 runs (77 atoms): 1,429 to 3,901 s each on 16 vCPUs (AMD EPYC).", "starts for a second search with the learned potential PET-MAD and D3(BJ), 2 runs (77 atoms): 180 to 194 s each on 8 vCPUs (AMD EPYC).", "searches for saddles and their ends with a learned potential, and not DFT, 2 runs (77 atoms): 113 to 294 s each on one shared H100.", "search for the lowest product with the learned potential PET-MAD and D3(BJ) (77 atoms): 598 s on 16 vCPUs (AMD EPYC).", "r²SCAN+rVV10 relaxation of a molecule in VASP, with the learned potential PET-MAD choosing the steps (4 atoms): 272 s on 8 vCPUs (AMD EPYC).", "r²SCAN+rVV10 single point of a molecule in VASP, after a rough start in RPBE (4 atoms): 99 s on 8 vCPUs (AMD EPYC).", "r²SCAN+rVV10 relaxation in VASP, with the learned potential PET-MAD choosing the steps, 8 runs (73 to 77 atoms): 285 to 1,295 s each on 32 vCPUs (AMD EPYC, Intel Xeon).", "rev-vdW-DF2 single point of a molecule in VASP, after a rough start in RPBE (4 atoms): 37 s on 8 vCPUs (AMD EPYC).", "RPBE single point of a molecule in VASP, after a rough start in RPBE (4 atoms): 22 s on 8 vCPUs (AMD EPYC).", "HSE06-D3(BJ) single point of a molecule in VASP, after a rough start in RPBE (4 atoms): 30 s on 8 vCPUs (AMD EPYC).", "rev-vdW-DF2 single point in VASP, after a rough start in RPBE, 5 runs (73 to 77 atoms): 202 to 352 s each on 16 vCPUs (AMD EPYC, Intel Xeon).", "RPBE single point in VASP, after a rough start in RPBE, 5 runs (73 to 77 atoms): 166 to 299 s each on 16 vCPUs (AMD EPYC, Intel Xeon).", "HSE06-D3(BJ) single point in VASP, after a rough start in RPBE, 6 runs (73 to 77 atoms): 628 to 2,110 s each on 32 vCPUs (AMD EPYC, Intel Xeon).", "r²SCAN+rVV10 force constants by finite differences in VASP, 6 runs (73 to 77 atoms): 4,433 to 13,403 s each on 32 vCPUs (AMD EPYC, Intel Xeon).", "r²SCAN+rVV10 force constants by finite differences in VASP (4 atoms): 442 s on 8 vCPUs (AMD EPYC).", "r²SCAN+rVV10 search for saddles and their ends in VASP, with the learned potential PET-MAD choosing the steps, 2 runs (77 atoms): 7,464 to 23,285 s each on 32 vCPUs (AMD EPYC, Intel Xeon).", "rev-vdW-DF2 single point in VASP, after a rough start in RPBE (77 atoms): 1,222 s on 32 vCPUs (AMD EPYC).", "RPBE single point in VASP, after a rough start in RPBE (77 atoms): 603 s on 32 vCPUs (AMD EPYC).", "search for open lines to the bond with the learned potential PET-MAD and D3(BJ) (77 atoms): 649 s on 16 vCPUs (AMD EPYC).", "search for an intact product with the learned potential PET-MAD and D3(BJ) (77 atoms): 295 s on 16 vCPUs (Intel Xeon)."]}